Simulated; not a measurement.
{"formula": "YRu2B2", "space_group": "Fddd", "property": "plasma frequency and Fermi velocity", "method": {"name": "r²SCAN", "program": "The DFT code and BoltzTraP2 26.3.1", "known_error": "In our tests on 28 metals, its plasma frequencies missed the measured ones by 13% in the median and were mostly too high, most of all in the magnets Fe and FeSn, at 1.7 and 2.6 times the measured."}, "notes": ["BoltzTraP2 interpolated the bands from 254 irreducible k-points. The sums over the Fermi surface are at 300 K, without spin–orbit coupling. The plasma frequency is Drude's, unscreened. All electrons are taken to have one mean free path λ, which isn't calculated. Correlations that make electrons heavier are left out."], "caution": "The crystal's structure or ground state is in some doubt; see the notes after the results.", "values": {"plasma_frequency_eV": 2.88, "rms_fermi_velocity_1e5_m_per_s": 4.25, "resistivity_times_mean_free_path_1e-16_ohm_m2": 27.0, "lowest_plasma_frequency_eV": 1.72, "highest_plasma_frequency_eV": 3.5, "resistivity_times_mean_free_path_along_best_axis_1e-16_ohm_m2": 19.5, "resistivity_times_mean_free_path_along_worst_axis_1e-16_ohm_m2": 59.3}, "structure": {"origin_choice": 2, "cell": {"a": 6.611, "b": 8.903, "c": 9.69}, "sites": [["Y", "8a", 0.125, 0.125, 0.125], ["Ru", "16g", 0.125, 0.125, 0.4865], ["B", "16f", 0.125, 0.4359, 0.125]], "relaxed_in": "r²SCAN", "starting_structure": "a calculated one, made by putting other elements into a structure from the Materials Project or the Crystallography Open Database and relaxing it with the learned potential PET-OMat"}, "ground_state": {"method": "r²SCAN", "program": "dft", "energy_above_hull_meV_per_atom": 0, "magnetic_order": "none"}, "notes_on_the_results": {"notes": ["The plasma frequency is 3.50 eV along b, 3.11 along c and 1.72 along a, with a root mean square of 2.88. On their own k-mesh, these sums have 0.25 states per eV and atom at the Fermi level.", "The resistivity times λ is 19.5 × 10⁻¹⁶ Ω m² along b, 23.3 along c and 59.3 along a, with a harmonic mean of 27.0.", "The remaining notes are on the crystal's structure and ground state.", "Learned potentials relaxed some other structures of this formula and put them higher, and DFT didn't calculate them, so one may still be lower."]}, "run_times": {"this_property": ["r²SCAN single point with band energies, 3 runs (10 atoms, 7×7×7 k-mesh): from 8 s (bands at 106 k-points) to 12 s (bands at 320 k-points) on 16 vCPUs (AMD EPYC), summing to 28 s.", "BoltzTraP2, band interpolation and Boltzmann transport, 2 runs (10 atoms): 4 s (6 bands, 106 irreducible k-points) and 4 s (7 bands, 254 irreducible k-points) on 4 vCPUs (AMD EPYC).", "Together these used 8.0 vCPU-minutes."]}}